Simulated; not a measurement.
{"formula": "Fe9ZnSi2", "space_group": "I4/mmm", "property": "plasma frequency and Fermi velocity", "method": {"name": "r²SCAN", "program": "The DFT code and BoltzTraP2 26.3.1", "known_error": "In our tests on 28 metals, its plasma frequencies missed the measured ones by 13% in the median and were mostly too high, most of all in the magnets Fe and FeSn, at 1.7 and 2.6 times the measured."}, "notes": ["BoltzTraP2 interpolated the bands from 2436 irreducible k-points. The sums over the Fermi surface are at 300 K, without spin–orbit coupling. The plasma frequency is Drude's, unscreened. All electrons are taken to have one mean free path λ, which isn't calculated. Correlations that make electrons heavier are left out.", "These are the figures of the magnetic order that is given, and can change much with that order.", "The remaining notes are on the crystal's structure and ground state.", "r²SCAN puts the magnetic metals Cr, Fe and Co too low in energy beside many of their compounds, so one that has been made can seem unstable, most of all where that element is among its competing phases.", "r²SCAN can give a metal moments that are too large, or that the real one lacks, and can choose the wrong order."], "values": {"plasma_frequency_eV": 5.28, "rms_fermi_velocity_1e5_m_per_s": 4.54, "resistivity_times_mean_free_path_1e-16_ohm_m2": 10.2, "lowest_plasma_frequency_eV": 5.24, "highest_plasma_frequency_eV": 5.36, "resistivity_times_mean_free_path_along_best_axis_1e-16_ohm_m2": 9.8, "resistivity_times_mean_free_path_along_worst_axis_1e-16_ohm_m2": 11.1, "spin_polarisation_of_current_percent": 75}, "structure": {"cell": {"a": 3.828, "c": 18.911}, "sites": [["Fe", "2a", 0, 0, 0], ["Fe", "4d", 0, 0.5, 0.25], ["Fe", "4e", 0, 0, 0.329], ["Fe", "8g", 0, 0.5, 0.0871], ["Zn", "2b", 0, 0, 0.5], ["Si", "4e", 0, 0, 0.1703]], "relaxed_in": "r²SCAN", "starting_structure": "a calculated one, made by putting other elements into a structure from the Materials Project or the Crystallography Open Database and relaxing it with the learned potential PET-OMat"}, "ground_state": {"method": "r²SCAN", "program": "dft", "energy_above_hull_meV_per_atom": 36, "magnetic_order": "ferromagnetic"}, "notes_on_the_results": {"notes": ["The plasma frequency is 5.24 eV in the ab plane and 5.36 along c, with a root mean square of 5.28.", "The resistivity times λ is 9.80 × 10⁻¹⁶ Ω m² in the ab plane and 11.1 along c, with a harmonic mean of 10.2.", "The mean plasma frequency is 4.95 eV for the majority spin and 1.86 eV for the minority spin, which add in squares. In these sums the two spins have 0.19 and 0.41 states per eV and atom, with root-mean-square velocities of 7.54 and 1.94 × 10⁵ m/s. With one relaxation time, the current's spin polarisation is 75%, in favour of the majority spin."]}, "run_times": {"this_property": ["r²SCAN single point with band energies, 18 runs (12 atoms, 675 k-points, spin-polarised): from 17 s (bands at 65 k-points) to 67 s (bands at 320 k-points) on 16 vCPUs, summing to 10 min.", "BoltzTraP2, band interpolation and Boltzmann transport, 5 runs (12 atoms, 15 bands): from 21 s (65 irreducible k-points) to 57 s (2,436 irreducible k-points) on 4 vCPUs (Intel Xeon), summing to 2.8 min.", "Together these used 2.9 vCPU-hours."]}}